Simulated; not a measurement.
{"formula": "ZrSiTe", "space_group": "P4/nmm", "property": "phonon-limited electrical resistivity", "method": {"name": "Harmonic phonons and their coupling to the electrons by linear response in PBEsol, with spin–orbit coupling, and then the Boltzmann equation, whose result our own script scales to the converged plasma energy", "program": "dft", "known_error": "In our tests on 16 heavy metals it gave 0.6 to 1.3 times the measured resistivities, and typically 0.85 times."}, "notes": ["The mesh of phonons stands for a supercell 11 Å wide. The electrons' smearing of 0.4 eV, with which the phonons were calculated, can hide a weak charge-density wave. For the sums over the Fermi surface, the phonons and their coupling were interpolated onto a much denser mesh.", "The resistivity that is given without an axis is the inverse of the conductivity's mean over directions, the mean free path is a mean too, and the plasma energy a root mean square.", "The mean free path isn't scaled to the converged plasma energy, and its convergence with the mesh for the Fermi surface wasn't checked. With an eighth of the points on the mesh for the Fermi surface, the resistivity comes out within 1%, and the wire's differs by under 1%. The full mesh's density of states is within 3% of the converged one. The phonons' own mesh wasn't refined. At q = (0.5, 0, 0), q = (0.5, 0, 0.5), q = (0.5, 0.5, 0) and q = (0.5, 0.5, 0.5) in the reciprocal axes of the cell that is given, where a distortion would double the primitive cell, the phonons are merely interpolated, so an instability there could be missed.", "In our tests on 19 superconductors, which were without spin–orbit coupling, λ in PBEsol missed the value inferred from experiment by a factor of 1.4 on average.", "It's in PBEsol since we don't run r²SCAN's linear response with spin–orbit coupling."], "caution": "Some of these results are doubtful; see the notes after them.", "values": {"resistivity_300K_microohm_cm": 30, "resistivity_by_axis_300K_microohm_cm": {"a": 23, "c": 93}, "resistivity_rise_300K_percent_per_K": 0.39, "resistivity_77K_microohm_cm": 3.6, "resistivity_of_8nm_wire_along_best_of_three_axes_300K_microohm_cm": 100, "current_weighted_mean_free_path_300K_nm": 28, "drude_lifetime_300K_fs": 51, "electronic_thermal_conductivity_by_wiedemann_franz_300K_W_per_m_K": 24, "plasma_energy_eV": 1.8, "plasma_energy_by_axis_eV": {"a": 2.1, "c": 1.0}, "root_mean_square_fermi_speed_1e6_m_per_s": 0.52, "states_of_both_spins_at_fermi_level_per_eV_per_atom": 0.09, "electron_phonon_coupling_lambda": 0.09, "transport_electron_phonon_coupling": 0.09, "phonon_energy_below_which_half_of_the_transport_coupling_lies_meV": 26, "phonon_energy_below_which_half_of_the_resistivity_at_77K_lies_meV": 13}, "structure": {"origin_choice": 2, "cell": {"a": 3.683, "c": 9.877}, "sites": [["Zr", "2c", 0.25, 0.25, 0.2156], ["Si", "2a", 0.75, 0.25, 0], ["Te", "2c", 0.25, 0.25, 0.6485]], "relaxed_in": "r²SCAN+rVV10", "starting_structure": "a measured one from the Crystallography Open Database"}, "ground_state": {"method": "r²SCAN+rVV10", "program": "dft", "energy_above_hull_meV_per_atom": 0, "magnetic_order": "none"}, "notes_on_the_results": {"notes": ["A separate calculation in r²SCAN, without spin–orbit coupling, gave 19 μΩ cm at 300 K, so either value may be well off.", "The values aren't for the structure given, but for the one to which it relaxes again in PBEsol without dispersion forces or spin–orbit coupling, where its volume is 6.9% smaller, its cell's proportions change by 9% and its atoms move by up to 0.15 Å.", "The density of states is averaged over much less than 0.1 eV, and a mean over that range differs from it.", "In μΩ cm, the resistivity is 1207 times the transport coupling, λ_tr, over the square of the plasma energy in eV, times 0.92 for how fully 300 K excites the phonons, and times 0.95 for the rest: the current favours the states that scatter least, and the bands change within kT of the Fermi level. The rise with temperature and the value at 77 K are by Ziman's formula, which at 77 K lay 10 to 80% above the full Boltzmann equation in our tests.", "The wire is a square one along a, the best of three directions at right angles, whose walls scatter every electron diffusely. Wires in other directions may differ: in our two tests on cubic metals, they gave up to 7% more in NiAl, and about twice as much in ReO₃.", "In PBEsol the crystal relaxed again to a c axis 8% shorter than the ground state's. So a difference from a value for the structure given may be partly the structure's."]}, "run_times": {"this_property": ["PBEsol single point (6 atoms, 72 k-points): 2 s on 4 vCPUs (Intel Xeon 6975P-C).", "PBEsol relaxation, 2 runs (6 atoms, 7 steps): 7 s (294 k-points) and 23 s (726 k-points) on 4 vCPUs (Intel Xeon).", "PBEsol+SOC DFPT electron–phonon coupling with its ground state, Boltzmann resistivity and Eliashberg equations (6 atoms, 486 k-points, 18-point q-mesh, 9,216-point fine k- and q-mesh): 16 min on 60 vCPUs (AMD EPYC).", "Together these used 16 vCPU-hours."]}}